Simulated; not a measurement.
{"formula": "Sr2ZnO3", "space_group": "C2/c", "property": "orbital make-up of the electronic states", "method": {"name": "r²SCAN, with Löwdin's projections of the states", "program": "our DFT code", "known_error": "In our tests on 61 crystals, our DFT code and VASP agreed within 0.05 eV on a centre and 1 point on a share nine times in ten, but another choice of orbitals often changes a share by 10 to 60% of itself, and typically moves a centre by 0.1 eV, or by 0.3 for an early metal's d and 0.7 for a metal's p."}, "notes": ["Our DFT code projects the states on free atoms' orbitals, made orthogonal by Löwdin's method, and our own script averages over energy, so counts and shares are approximate.", "A shell's centre is the mean energy of the middle 80% of its filled states, over all its element's atoms, and its marks are the means around their 10% and 90% points. Its count includes its share of the bonds, so a formally empty shell has one too.", "What a shell has below the lowest energy that is counted, as in the 2s bands of N, O and F, is left out, so its count can be short.", "In our tests against measurement (in arXiv:1505.05245 and arXiv:2007.11150), r²SCAN put the d states of Zn and Cd 1.6 to 3.2 eV too high.", "Energies are from the valence-band top, and states are counted down to −12 eV, or −17 for Zn 3d. A shell may have gaps between its marks, so its centre is a mean and needn't be a level. Weight in a distant band can pull a mark far out, and the centre too.", "The shares of the highest filled and the lowest empty state are means over any states that are degenerate with them. Those within 0.3 eV can differ, since a flatter band nearby can outweigh that state.", "The empty d shell of Sr is projected on for the shares, and not for the counts.", "The d shell of Sr is wide enough to take in part of the neighbours' states, so its weight in the filled states can be too high.", "The remaining notes are on the crystal's structure and ground state.", "The gap in r²SCAN is typically 20 to 30% too narrow, by our tests."], "caution": "Some of these results are doubtful; see the notes after them.", "values": {"filled_shells": {"Zn 3d": {"electrons_per_atom": 9.9, "centre_eV": -4.82, "lower_mark_eV": -5.4, "upper_mark_eV": -2.4}, "O 2p": {"electrons_per_atom": 5.4, "centre_eV": -1.66, "lower_mark_eV": -4.2, "upper_mark_eV": -0.5}}, "shares_within_0.3_eV_of_the_valence_band_top_percent": {"O 2p": 80, "Zn 3d": 15, "Sr 4d": 3, "the rest": 3}, "shares_within_0.3_eV_of_the_conduction_band_bottom_percent": {"O 2p": 10, "Sr 4d": 5, "the rest": 85}, "shares_of_the_highest_filled_state_percent": {"O 2p": 82, "Zn 3d": 14, "Sr 4d": 2, "the rest": 2}, "shares_of_the_lowest_empty_state_percent": {"O 2p": 7, "Sr 4d": 4, "the rest": 89}}, "structure": {"cell": {"a": 5.593, "b": 10.889, "c": 11.909, "beta": 93.98}, "sites": [["Sr", "8f", 0.2325, 0.1045, 0.4255], ["Sr", "8f", 0.231, 0.2086, 0.8482], ["Zn", "8f", 0.2214, 0.4952, 0.3384], ["O", "4e", 0, 0.6065, 0.25], ["O", "4e", 0, 0.9872, 0.25], ["O", "8f", 0.1754, 0.3208, 0.3695], ["O", "8f", 0.2224, 0.0998, 0.0282]], "relaxed_in": "r²SCAN", "starting_structure": "a calculated one from the Alexandria database"}, "ground_state": {"method": "r²SCAN", "program": "our DFT code", "energy_above_hull_meV_per_atom": 10, "magnetic_order": "none"}, "notes_on_the_results": {"notes": ["The rest of the states lies in shells that aren't named, such as most elements' outer s, or in no orbital, as between the atoms. At the conduction-band bottom it is so large that the named shells are a poor description. Most metals' empty p shells aren't projected on, so their neighbours' counts and shares take in part of that weight."]}, "run_times": {"this_property": ["Our DFT code, r²SCAN single point with density of states, 2 runs (24 atoms, 75 k-points, 605-point k-mesh for the density of states): 47 to 55 s each on 16 vCPUs (AMD EPYC).", "Of these, the runs added for the analysis of the shells (methods run: r²SCAN) used 13 vCPU-minutes.", "Of these, the runs added for the analysis of the band edges (methods run: r²SCAN) used 15 vCPU-minutes.", "A calculation may also rest on runs that weren't added for it."]}}